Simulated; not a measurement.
{"formula": "Bi2TeO6", "space_group": "P2_1/c", "property": "point defect", "of": {"defect": "interstitial Te"}, "method": {"name": "r²SCAN supercell at one k-point, searched from several starting structures in PBEsol, corrected for its size, and set against HSE06's band edges", "program": "VASP 6.6.1, with our DFT code for the band edges and the permittivity, and pydefect 0.10.1 for the correction"}, "notes": ["Charges from +4 to −2 were calculated, in a supercell of 72 atoms whose images lie 10.9 Å apart. There, at one mean-value k-point, away from Γ, VASP relaxed 23 defect structures with PBEsol, and then, with r²SCAN, the best at each charge that the defect held. A relaxation stops, often at its first step in the second functional, once it is predicted to gain under 4 meV more in the first or 8 meV in the second, and that gain is counted. One that runs out of steps may have up to 50 meV left. The size correction (after Kumagai and Oba) uses a static permittivity of 11.3 to 17.4 by axis.", "By these energies the crystal can't form from O₂ at 1000 K and 1 bar (−1.10 eV for O), so, of the growths that its competing phases allow, the one that needs the least of that gas is taken, whether or not it is the best. These energies put the crystal 3 meV per atom above its competing phases of other formulas, which is within the functional's error, so it is taken as level with them, which narrows the chemical potentials' range or fixes them. From its element at 0 K, whatever else that would form, it costs 3.33 eV less.", "The remaining notes are on the crystal's structure and ground state.", "With spin–orbit coupling a gap in r²SCAN is usually too narrow, so it needn't be nearer the real one than the gap without."], "caution": "Some of these results are doubtful; see the notes after them.", "values": {"host_band_gap_eV": 4.92, "stable_charges": [4, 2, 1, 0, -2], "further_charges_may_be_stable": true, "transition_levels": [{"charges": "+4/+2", "above_valence_band_eV": 2.14, "below_conduction_band_eV": 2.78}, {"charges": "+2/+1", "above_valence_band_eV": 2.67, "below_conduction_band_eV": 2.25}, {"charges": "+1/0", "above_valence_band_eV": 2.89, "below_conduction_band_eV": 2.03}, {"charges": "0/-2", "above_valence_band_eV": 3.5, "below_conduction_band_eV": 1.41}], "formation_energy_with_fermi_level_at_valence_band_top_eV": {"+4": -4.29, "+3": -1.71, "+2": -0.01, "+1": 2.65, "0": 5.54, "-1": 9.55, "-2": 12.55}, "formation_energy_with_fermi_level_in_mid_gap_eV": 4.9, "growth_for_these_energies": {"chemical_potentials_from_elements_at_0_K_eV": {"Te": -3.33}, "in_equilibrium_with": ["solid TeO₃ from the Materials Project", "solid Bi₆Te₂O₁₅", "solid BiTeO₄ from the Materials Project"]}, "unpaired_electrons": {"+4": 0, "+2": 0, "+1": 1, "0": 0, "-2": 0}, "capture_of_a_carrier": {"charge_before": 3, "captures": "hole", "zero_phonon_line_eV": 2.58, "relaxation_energy_eV": 1.1, "mean_phonon_energy_meV": 34, "huang_rhys_factor": null, "classical_barrier_to_nonradiative_capture_eV": 0.5, "emission_peak_if_radiative_eV": 1.48, "emission_width_at_300_K_eV": 0.6}}, "structure": {"cell": {"a": 5.453, "b": 6.813, "c": 9.426, "beta": 123.48}, "sites": [["Bi", "4e", 0.2901, 0.1055, 0.7693], ["Te", "2a", 0, 0, 0], ["O", "4e", 0.1354, 0.0913, 0.2248], ["O", "4e", 0.2648, 0.7799, 0.0977], ["O", "4e", 0.3117, 0.1455, 0.0067]], "relaxed_in": "r²SCAN", "starting_structure": "a calculated one from the Open Quantum Materials Database"}, "ground_state": {"method": "r²SCAN", "program": "our DFT code", "energy_above_hull_meV_per_atom": 27, "magnetic_order": "none"}, "notes_on_the_results": {"notes": ["Aligned by the mean electrostatic potential, HSE06's valence-band top lies 0.60 eV below r²SCAN's, and its conduction-band bottom 0.28 eV above r²SCAN's, whose gap is 4.04 eV with the supercell's settings. These values leave out spin–orbit coupling, which narrows the ground state's gap by 0.40 eV. Unless it is said below, a deep level stays put while those edges move, so its depth changes by that edge's shift.", "The level (+4/+2) takes more than one electron at once (negative U), and there the charge +3 lies 0.44 eV higher. The level (0/−2) takes more than one electron at once (negative U), and there the charge −1 lies 0.51 eV higher.", "At a charge of +4, it has 3 O at 1.92 Å, and one Bi atom has moved 3.7 Å away from it. At a charge of +2, it has 3 O at 2.10 to 2.25 Å, and one O atom has moved 0.8 Å towards it. At a charge of +1, with one unpaired electron and 68% of the atoms' spin on one Te, it has 2 O at 2.27 Å. At a charge of 0, it has 2 O at 2.13 to 2.53 Å. At a charge of −2, it has 2 O at 2.09 to 2.42 Å, and one O atom has moved 1.0 Å away from it.", "At a charge of +3 the defect can capture a hole from the valence-band top, which frees 2.58 eV. The atoms then move, by 14.0 amu^½ Å in mass-weighted distance, and give 1.10 eV to phonons, so the emission peaks at 1.48 eV. Of that relaxation, 0.22 eV is the correction for the cell's size, mostly for the ions' polarisation beyond it. The motion and its forces are only those within the cell. By the forces that set off that motion, the phonons' mean energy is 34 meV, and so the Huang–Rhys factor is 33. That makes the band 0.45 eV wide at half its height in the cold, and 0.60 eV at 300 K. The two states' parabolas cross 0.50 eV up, which is the classical barrier to capture without light. Any error in HSE06's gap passes into these energies. This capture is at the level (+4/+3), 2.58 eV above the valence-band top and 2.33 eV below the conduction-band bottom. That isn't among the levels above, since the state at a charge of +3 misses being stable by 0.44 eV where it comes nearest. In that state, with one unpaired electron and 60% of the atoms' spin on one Bi, it has 3 O at 1.93 Å, and one Bi atom has moved 4.1 Å away from it. Stiff modes rule the phonons' mean energy, and far softer ones the atoms' motion, so that Huang–Rhys factor can't be trusted. The hole is taken from its band's edge, though by this method it first traps itself in this crystal, by 0.76 eV, which would lower the zero-phonon line by as much. In our tests in GaN, this method's emission peaks were 0.15 to 0.9 eV too low.", "At a charge of +4 and +2 at least one starting structure didn't settle, or rearranged the whole cell, and is left out. The search stops at a charge of +4, though the defect has more electrons to lose. So a level may be missing, and the formation energy too high where the Fermi level is low.", "With the Fermi level less than 1.07 eV above the valence-band top its energy is below zero, so it would form until it had pushed the Fermi level back.", "The size correction reaches 2.9 eV, so the energy at a charge of +4 and +3 is less sure. The charge +1 is stable by only 0.11 eV, which is within this method's error, so it may not be stable at all. Each charge's spin was chosen at a k-point that splits degenerate levels, and in PBEsol unless another came close there, so a higher one may be the true one. Only its likeliest places were calculated, so a lower one may have been missed. At a charge of +4 it has pushed one Bi so far that it may have taken that atom's site, and left that atom as the interstitial. The two may then cost less apart. Only the nearest neighbours are listed, so longer bonds may be left out. In such a compound of Bi, HSE06's gap may be too wide as well as too narrow, and the levels' depths err with it. The edges' error also passes into the formation energies of charged states, and of those with a shallow or localised carrier.", "The remaining notes are on the crystal's structure and ground state.", "The crystal's relaxation moved far from the starting structure.", "The crystal lies 27 meV per atom above another structure of this formula, one from our own calculations in space group P2_1/c too but with its atoms arranged differently.", "Another structure of this formula, one from the Materials Project in space group Cmce, lies 19 meV per atom below the crystal.", "Without spin–orbit coupling, a wide gap in r²SCAN of an oxide of Bi is typically within about 10% of the measured edge of absorption."], "on_the_method": {"known_error": "This sort of defect wasn't checked systematically, but donors' levels deeper than 0.1 eV were 0.4 eV from measured ones on average, and anion vacancies' 0.6 eV; formation energies were 0.5 eV off for Schottky and Frenkel pairs, nearly all in halides, and a like calculation of neutral oxygen vacancies was 0.8 eV off."}}, "run_times": {"this_property": ["Our DFT code, r²SCAN single point (18 atoms, 36 k-points): 10 s on 4 vCPUs (AMD EPYC).", "Our DFT code, HSE06 single point with band energies (18 atoms, 24 k-points, bands at 3 k-points): 87 s on 16 vCPUs (AMD EPYC).", "Our DFT code, r²SCAN single point with band energies (18 atoms, 72 k-points, bands at 4 k-points): 21 s on 4 vCPUs (AMD EPYC).", "Our DFT code, r²SCAN DFPT Γ-point phonons, permittivity and Born charges with their ground state (18 atoms, 36 k-points, further k-points of its own for the field's response): 46 s on 16 vCPUs (AMD EPYC).", "pydefect, finite-size charge corrections, 27 runs: 2 to 3 s each on 4 vCPUs, summing to 56 s.", "Its runs, timed or not, include those on the perfect crystal, and any on an element, but not those behind its hull of competing phases."]}}